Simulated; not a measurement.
{"formula": "K2CaPbBr6", "space_group": "P2_1/c", "property": "Bader charges", "method": {"name": "r²SCAN+rVV10, with Bader's analysis of the density", "program": "our DFT code", "known_error": "In our tests on over 100 crystals, our DFT code's and VASP's mean charges of an element differed by 0.01 e in the median, and by about 0.3 e at most, in perchlorates, where our DFT code's match a calculation with all the electrons."}, "notes": ["A Bader charge is not an oxidation state: in a salt it's usually smaller, and in an alloy it also counts how the atoms share the space.", "Our own script averages the atoms' charges, and gives any maximum of the density on a bond between two like atoms of a non-metal or metalloid to those atoms.", "The values leave out spin–orbit coupling.", "The remaining notes are on the crystal's structure and ground state.", "Without spin–orbit coupling, the gap in r²SCAN+rVV10 of a halide of Tl or Pb is typically about 10% too narrow.", "With spin–orbit coupling a gap in r²SCAN+rVV10 is usually too narrow, so it needn't be nearer the real one than the gap without."], "structure": {"cell": {"a": 7.461, "b": 8.185, "c": 13.279, "beta": 123.97}, "sites": [["K", "4e", 0.2875, 0.0948, 0.7492], ["Ca", "2a", 0, 0, 0], ["Pb", "2d", 0.5, 0, 0.5], ["Br", "4e", 0.1142, 0.0393, 0.2439], ["Br", "4e", 0.2334, 0.6946, 0.0635], ["Br", "4e", 0.3784, 0.1821, 0.0612]], "relaxed_in": "r²SCAN+rVV10", "starting_structure": "a calculated one from the Alexandria database"}, "values": {"mean_charges_e": {"K": 0.85, "Ca": 1.56, "Pb": 1.21, "Br": -0.75}, "mean_basin_volumes_Å3": {"K": 22.0, "Ca": 13.7, "Pb": 24.9, "Br": 42.3}}, "ground_state": {"method": "r²SCAN+rVV10", "program": "our DFT code", "energy_above_hull_meV_per_atom": 17, "magnetic_order": "none"}, "run_times": {"this_property": ["Our DFT code, r²SCAN+rVV10 single point with Bader charges (20 atoms, 60 k-points): 11 s on 16 vCPUs (AMD EPYC)."]}}